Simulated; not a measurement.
{"formula": "Pt2In14Ga3O8F15", "space_group": "R-3", "property": "refractive index and optical absorption", "method": {"name": "r²SCAN by independent particles, moved to HSE06's gap, without excitons, local fields, phonons or spin–orbit coupling", "program": "dft", "known_error": "In our tests on 54 crystals with direct gaps over 1.2 eV, it missed the refractive index measured below the gap by 3% on average, while Abbe numbers were about a quarter too high, and absorption near the edge was often only half the measured."}, "notes": ["If p, d or f levels of Pt form a band edge, spin–orbit coupling mixes them, which can brighten a weak or forbidden transition, though not one that parity forbids, and can shrink the spread between polarisations.", "If this gap lies between the filled and the empty d levels of Pt, excitations within that shell can absorb light far below it.", "The onsets share the error of HSE06's gap. We have no test on such crystals, and in our tests on nine compounds of Pd, Pt or Ir without moments, none an oxide, fluoride or chloride, HSE06 missed the measured gap by 0.3 eV on average, either way.", "Coordinates of k are in the reciprocal axes of the conventional cell.", "The remaining notes are on the crystal's structure and ground state.", "In our tests on compounds of Rh, Ir, Pd, Pt or Au with oxygen or a halogen, the gap in r²SCAN was typically 30 to 50% narrower than HSE06's, which may itself be too wide."], "values": {"refractive_index_at_long_wavelengths": 2.17, "electronic_permittivity": 4.73, "refractive_index_at_589_nm": 2.33, "refractive_index_at_589_nm_by_polarisation": {"across c": 2.34, "along c": 2.31}, "birefringence_at_long_wavelengths": 0.017, "birefringence_at_589_nm": 0.032, "abbe_number": 8.8, "onset_of_direct_absorption_at_1_per_μm_eV": 3.12, "onset_above_band_gap_eV": 0.05, "onset_of_direct_absorption_at_10_per_μm_eV": 3.31, "direct_absorption_at_589_nm_per_μm": 0, "efficiency_of_an_ideal_solar_cell_0.5_μm_thick_by_direct_absorption_percent": 3.4}, "structure": {"cell": {"a": 7.112, "c": 45.682}, "sites": [["Pt", "6c", 0, 0, 0.1032], ["In", "6c", 0, 0, 0.3502], ["In", "18f", 0.0051, 0.4735, 0.4038], ["In", "18f", 0.0062, 0.5016, 0.1965], ["Ga", "3a", 0, 0, 0], ["Ga", "6c", 0, 0, 0.2001], ["O", "6c", 0, 0, 0.241], ["O", "18f", 0.0502, 0.5259, 0.8527], ["F", "3b", 0, 0, 0.5], ["F", "6c", 0, 0, 0.4457], ["F", "18f", 0.0143, 0.4786, 0.9479], ["F", "18f", 0.093, 0.6139, 0.643]], "relaxed_in": "r²SCAN", "starting_structure": "a calculated one from the Materials Project"}, "ground_state": {"method": "r²SCAN", "program": "dft", "energy_above_hull_meV_per_atom": 0, "magnetic_order": "none"}, "notes_on_the_results": {"notes": ["Every transition is moved up by 0.53 eV, which makes the least direct gap 3.07 eV, as in HSE06. That is also its band gap.", "The transition across r²SCAN's least direct gap, at the zone-boundary point k = (0, 0.5, 1), is forbidden or nearly so: its Kane energy 2|p|²/m is under 0.01 eV. The first transition at that point whose mean Kane energy is 1 eV or more lies 0.05 eV higher.", "Some polarisation reaches 1 per μm at 3.11 eV, and at 3.20 eV all of them do, a spread of 0.09 eV. By axis, it is first reached at 3.11 eV across c and 3.20 eV along c.", "Up to 10 eV, the mean ε₂, smoothed by 0.1 eV, has peaks of 6.9 at 3.8 eV, 6.8 at 4.5 eV, 3.9 at 5.3 eV and 3.9 at 6.1 eV.", "Sunlight (AM1.5G) offers 1.5 mA/cm² above the band gap of 3.07 eV, of which a film 500 nm thick on a mirror, with no reflection at its front, absorbs 1.3. With only the radiative loss of a perfect absorber with that gap, a film's efficiency would be 3.4%.", "Spin–orbit coupling, which is left out, narrows the band gap by 0.07 eV, but hardly changes the least direct one."]}, "run_times": {"this_property": ["HSE06 single point with band energies (42 atoms, 16 k-points, bands at 2 k-points): 36 s on 32 vCPUs (AMD EPYC).", "r²SCAN single point with independent-particle optics (42 atoms, 32 k-points, 352 bands, k·p interpolation between the k-points): 54 s on 16 vCPUs (AMD EPYC).", "r²SCAN single point with independent-particle optics (42 atoms, 32 k-points, 1 k-point for the optics, 79 empty bands): 25 s on 16 vCPUs (AMD EPYC).", "Together these used 40 vCPU-minutes."]}}